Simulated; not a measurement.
{"formula": "Tl2Ge2Se5", "space_group": "C2/c", "property": "band gap", "method": {"name": "HSE06, without phonons or spin–orbit coupling, but for the values that name the coupling", "program": "dft", "known_error": "In our tests on 150 semiconductors to which it gave 1 to 4 eV, HSE06 missed the measured gap by 0.3 eV on average, and was up to about 1 eV too narrow in ionic ones."}, "notes": ["HSE06's band edges were sought on its k-mesh, at points where the ground state's bands lie at or near their edges, and where its own levels pointed to a narrower gap. So a place that symmetry doesn't fix is usually taken from those bands, and is only rough.", "The change that spin–orbit coupling makes to the gap is from HSE06 made self-consistent with it.", "In our tests on 16 gaps under 4 eV, HSE06 with the coupling was 0.2 eV narrower than measured on average, and it can be 1 eV narrower in an ionic crystal.", "Coordinates of k are in the reciprocal axes of the conventional cell."], "structure": {"cell": {"a": 15.604, "b": 15.494, "c": 9.002, "beta": 107.2}, "sites": [["Tl", "8f", 0.1397, 0.0601, 0.0962], ["Tl", "8f", 0.1727, 0.3685, 0.405], ["Ge", "8f", 0.068, 0.2022, 0.6104], ["Ge", "8f", 0.1079, 0.375, 0.913], ["Se", "4e", 0, 0.5307, 0.25], ["Se", "4e", 0, 0.8953, 0.25], ["Se", "8f", 0.0458, 0.2843, 0.0663], ["Se", "8f", 0.1209, 0.1225, 0.4431], ["Se", "8f", 0.1846, 0.287, 0.7739], ["Se", "8f", 0.217, 0.4568, 0.0834]], "relaxed_in": "r²SCAN+rVV10", "starting_structure": "a measured one from the Crystallography Open Database"}, "values": {"band_gap_eV": 2.12, "gap_type": "indirect", "valence_top_at": "near k = (0.15, 0, 0.28)", "conduction_bottom_at": "zone-boundary point k = (0.5, 0.5, 0)", "least_direct_gap_eV": 2.25, "least_direct_gap_at": "Γ", "band_gap_with_spin_orbit_eV": 2.04, "least_direct_gap_with_spin_orbit_eV": 2.16}, "measured": ["Measured on Tl2Ge2Se5 (monoclinic): band gap 2.0 eV."], "ground_state": {"method": "r²SCAN+rVV10", "program": "dft", "energy_above_hull_meV_per_atom": 0, "band_gap_eV": 1.69, "band_gap_with_spin_orbit_eV": 1.62, "magnetic_order": "none"}, "notes_on_the_results": {"notes": ["At their nearest, the two edges' k-points lie 0.30 Å⁻¹ apart."]}, "run_times": {"this_property": ["HSE06 single point with band energies, 2 runs (36 atoms, 9 k-points): 94 s (bands at 2 k-points) and 1.8 min (bands at 7 k-points) on 32 vCPUs (Intel Xeon).", "HSE06+SOC single point with band energies (36 atoms, 9 k-points, bands at 2 k-points): 15 min on 32 vCPUs (Intel Xeon).", "Together these used 10 vCPU-hours."]}}